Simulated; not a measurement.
{"formula": "CaIn2I2Br2", "space_group": "C2/m", "property": "refractive index and optical absorption", "method": {"name": "r²SCAN+rVV10 by independent particles, moved to HSE06's gap, without excitons, local fields, phonons or spin–orbit coupling", "program": "dft", "known_error": "In our tests on 54 crystals with direct gaps over 1.2 eV, it missed the refractive index measured below the gap by 3% on average, while Abbe numbers were about a quarter too high, and absorption near the edge was often only half the measured."}, "notes": ["If p, d or f levels of I form a band edge, spin–orbit coupling mixes them, which can brighten a weak or forbidden transition, though not one that parity forbids, and can shrink the spread between polarisations.", "The onsets share the error of HSE06's gap. In our tests on 31 oxides and halides of Zn, Cd, Ga, In, Ge, Sn or Sb, HSE06's gap was nearly always narrower than the measured one, by 0.55 eV on average.", "Coordinates of k are in the reciprocal axes of the conventional cell.", "The remaining notes are on the crystal's structure and ground state.", "The gap of a halide in r²SCAN+rVV10 is typically 25 to 35% too narrow, by our tests."], "caution": "Some of these results are doubtful; see the notes after them.", "values": {"refractive_index_at_long_wavelengths": 2.19, "electronic_permittivity": 4.82, "refractive_index_at_589_nm": 2.33, "refractive_index_at_589_nm_by_polarisation": {"nearly perpendicular to the ab plane": 2.28, "along b": 2.31, "at 6° from a": 2.41}, "birefringence_at_long_wavelengths": 0.093, "birefringence_at_589_nm": 0.131, "abbe_number": 11, "onset_of_direct_absorption_at_1_per_μm_eV": 3.52, "onset_above_band_gap_eV": 0.31, "onset_of_direct_absorption_at_10_per_μm_eV": 3.7, "direct_absorption_at_589_nm_per_μm": 0, "efficiency_of_an_ideal_solar_cell_0.5_μm_thick_by_direct_absorption_percent": 1.1}, "structure": {"cell": {"a": 15.297, "b": 4.46, "c": 8.941, "beta": 121.74}, "sites": [["Ca", "2a", 0, 0, 0], ["In", "4i", 0.1291, 0, 0.5575], ["I", "4i", 0.4468, 0, 0.1872], ["Br", "4i", 0.2056, 0, 0.2944]], "relaxed_in": "r²SCAN+rVV10", "starting_structure": "a calculated one from the Alexandria database"}, "ground_state": {"method": "r²SCAN+rVV10", "program": "dft", "energy_above_hull_meV_per_atom": 75, "magnetic_order": "none"}, "notes_on_the_results": {"notes": ["Every transition is moved up by 0.40 eV, which makes the least direct gap 3.50 eV, as in HSE06. The band gap in HSE06 is 3.21 eV, and without phonons nothing is absorbed between the two.", "The transition across r²SCAN+rVV10's least direct gap, at a point near k = (0.18, 0, −0.52), is weak: its Kane energy 2|p|²/m is 0.87 eV, as a mean over polarisations. The first transition at that point whose mean Kane energy is 1 eV or more lies 0.05 eV higher.", "Some polarisation reaches 1 per μm at 3.50 eV, and at 3.74 eV all of them do, a spread of 0.24 eV. The first polarisation lies at 27° from a and the last along b, 90° apart.", "Up to 10 eV, the mean ε₂, smoothed by 0.1 eV, has peaks of 6.9 at 4.4 eV and 9.2 at 5.1 eV.", "Spin–orbit coupling, which is left out, narrows the least direct gap by 0.10 eV, and may move the onsets by as much.", "The remaining notes are on the crystal's structure and ground state.", "The crystal's strongest bonds, judged by their lengths, formed layers before its relaxation, and now form a three-dimensional network."]}, "run_times": {"this_property": ["HSE06 single point with band energies (7 atoms, 45 k-points, bands at 10 k-points): 10 s on 16 vCPUs (AMD EPYC).", "r²SCAN+rVV10 single point with independent-particle optics (7 atoms, 80 k-points, 20-point k-mesh for the optics, 92 bands, k·p interpolation between the k-points): 1.9 min on 4 vCPUs (Intel Xeon).", "r²SCAN+rVV10 single point with independent-particle optics (7 atoms, 80 k-points, 1 k-point for the optics, 23 empty bands): 65 s on 4 vCPUs (Intel Xeon).", "Together these used 15 vCPU-minutes."]}}